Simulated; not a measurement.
{"formula": "YAg", "space_group": "Pm-3m", "property": "relaxed structure and ground state", "method": {"name": "PBE0", "program": "dft", "in_general": "The crystal is relaxed with density functional theory in a plane-wave PAW code, using PBE0, a hybrid functional with a quarter of exact exchange, with spin. DFT starts from a learned potential's guess (PET-MAD or PET-OMat) where that lies near the starting structure, and from the starting structure too where the guess goes far. A few collinear magnetic orders are tried wherever a moment survives, and the relaxation keeps the starting symmetry unless such an order lowers it. All this is at 0 K, for perfectly ordered crystals, without zero-point energy, spin–orbit coupling, a Hubbard U or long-range dispersion forces. Here r²SCAN relaxes each crystal first and searches its magnetic orders. PBE0 then relaxes it again on a coarser k-mesh, and its energy is corrected to the usual mesh by the change that r²SCAN shows between the two. In HSE06, where we tested it, that leaves an error of about 2 meV per atom in an insulator, and up to 20 in a metal. Where both functionals give a crystal no moments and a gap of over 0.15 eV, and r²SCAN shows that the coarser mesh displaces its structure, that is corrected in the same way."}, "notes": ["PBE0 began from r²SCAN's result, and ran on a coarser k-mesh. Its energy is corrected to the usual mesh by the change that r²SCAN shows between the two, which in a metal leaves it uncertain by 5 to 20 meV per atom."], "values": {"volume_Å3_per_atom": 24.19, "density_g_per_cm3": 6.75, "formation_energy_eV_per_atom": -0.314, "band_gap_eV": 0.0, "magnetic_order": "none"}, "structure": {"cell": {"a": 3.644}, "sites": [["Y", "1a", 0, 0, 0], ["Ag", "1b", 0.5, 0.5, 0.5]], "relaxed_in": "PBE0", "starting_structure": "a measured one from the Crystallography Open Database", "before_relaxation": {"space_group": "Pm-3m", "cell": {"a": 3.61}, "sites": [["Y", "1a", 0, 0, 0], ["Ag", "1b", 0.5, 0.5, 0.5]]}}, "measured": ["Measured at an unlisted temperature: a = 3.610 Å (IMD special report series 10, 303, 1964; COD 1509564). The relaxed volume is 2.9% larger."], "notes_on_the_results": {"notes": ["Relaxed YAg: space group Pm-3m, 2 atoms in the primitive cell, 24.19 Å³ per atom, 6.75 g/cm³", "Neighbours: Y has 8 Ag at 3.16 Å and 6 Y at 3.64 Å. Ag has 8 Y at 3.16 Å and 6 Ag at 3.64 Å.", "Formation energy: −0.314 eV per atom, from hcp Y (space group P6_3/mmc, ferromagnetic in the lowest state that our search found in PBE0, unlike the real metal) and fcc Ag (space group Fm-3m).", "Magnetism: no moments. No lower state with moments came from a search in r²SCAN.", "r²SCAN had relaxed the crystal to 23.82 Å³ per atom.", "Band gap (PBE0): none, so it is a metal."]}, "run_times": {"this_calculation": ["r²SCAN single point, 10 runs: from 1 s (2 atoms, 1,024 k-points, light settings) to 12 s (4 atoms, 512 k-points, spin-polarised, light settings) on 4 vCPUs, summing to 49 s.", "r²SCAN relaxation, 2 runs (2 atoms, 4 steps): 6 s (2,048 k-points) and 7 s (4,394 k-points) on 4 vCPUs (AMD EPYC).", "PBE0 relaxation (2 atoms, 11×11×11 k-mesh, 4 steps): 3.0 min on 16 vCPUs (Intel Xeon).", "Together these used 53 vCPU-minutes."]}}